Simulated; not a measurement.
{"formula": "SrMn2CrF8", "space_group": "Cmmm", "property": "orbital make-up of the electronic states", "method": {"name": "r²SCAN+U (U = 1.7 eV on Mn and 1 eV on Cr), with Löwdin's projections of the states", "program": "our DFT code", "known_error": "In our tests on eleven compounds of Cr to Ni, VASP's U, which acts on other orbitals than our DFT code's, gave the d states 1 to 9 points more of the valence edge, in one made the lowest empty state another band's, and moved the d states' centre up by up to 0.4 eV and the anion's p down by up to 0.6 in the five where those were compared, while another choice of orbitals often changes a share by 10 to 60% of itself."}, "notes": ["Our DFT code projects the states on free atoms' orbitals, made orthogonal by Löwdin's method, and our own script averages over energy, so counts and shares are approximate.", "A shell's centre is the mean energy of the middle 80% of its filled states, over all its element's atoms, and its marks are the means around their 10% and 90% points. Its count includes its share of the bonds, so a formally empty shell has one too.", "What a shell has below the lowest energy that is counted, as in the 2s bands of N, O and F, is left out, so its count can be short.", "Energies are from the valence-band top, and states are counted down to −12 eV. A shell may have gaps between its marks, so its centre is a mean and needn't be a level. Weight in a distant band can pull a mark far out, and the centre too.", "The U lowers the filled states of the shell that it acts on and raises the empty ones, so these figures depend on its size.", "The shares of the highest filled and the lowest empty state are means over any states that are degenerate with them. Those within 0.3 eV can differ, since a flatter band nearby can outweigh that state.", "The rest of the states lies in shells that aren't named, such as most elements' outer s, or in no orbital, as between the atoms. At the lowest empty state it is so large that the named shells are a poor description. Most metals' empty p shells aren't projected on, so their neighbours' counts and shares take in part of that weight.", "The empty d shell of Sr is projected on for the shares, and not for the counts.", "The d shell of Sr is wide enough to take in part of the neighbours' states, so its weight in the filled states can be too high.", "The remaining notes are on the crystal's structure and ground state.", "In our tests on five chlorides and bromides, the gap in r²SCAN with a U was up to 1.5 eV too narrow. We have tested no fluoride, whose gap may be several eV too narrow.", "r²SCAN+U can choose the wrong magnetic order, or give one to a crystal that really has none."], "caution": "The crystal's structure or ground state is in some doubt; see the notes after the results.", "values": {"filled_shells": {"Mn 3d": {"electrons_per_atom": 5.1, "centre_eV": -3.79, "lower_mark_eV": -7.0, "upper_mark_eV": -2.3}, "Cr 3d": {"electrons_per_atom": 4.3, "centre_eV": -1.81, "lower_mark_eV": -6.7, "upper_mark_eV": -0.1}, "F 2p": {"electrons_per_atom": 5.7, "centre_eV": -6.3, "lower_mark_eV": -7.5, "upper_mark_eV": -4.8}}, "shares_within_0.3_eV_of_the_valence_band_top_percent": {"Cr 3d": 82, "F 2p": 11, "Mn 3d": 1, "the rest": 5}, "shares_within_0.3_eV_of_the_conduction_band_bottom_percent": {"Cr 3d": 74, "F 2p": 9, "Mn 3d": 3, "the rest": 13}, "shares_of_the_highest_filled_state_percent": {"Cr 3d": 81, "F 2p": 13, "Mn 3d": 1, "the rest": 5}, "shares_of_the_lowest_empty_state_percent": {"Mn 3d": 2, "Sr 4d": 2, "F 2p": 1, "Cr 3d": 1, "the rest": 95}}, "structure": {"cell": {"a": 7.025, "b": 7.389, "c": 6.79}, "sites": [["Sr", "2a", 0, 0, 0], ["Mn", "4l", 0, 0.5, 0.2631], ["Cr", "2d", 0, 0, 0.5], ["F", "4i", 0, 0.327, 0], ["F", "4j", 0, 0.3159, 0.5], ["F", "8o", 0.1983, 0, 0.2843]], "relaxed_in": "r²SCAN+U (U = 1.7 eV on Mn and 1 eV on Cr)", "starting_structure": "a calculated one from the Alexandria database"}, "ground_state": {"method": "r²SCAN+U", "program": "our DFT code", "energy_above_hull_meV_per_atom": 78, "magnetic_order": "antiferromagnetic"}, "notes_on_the_results": {"notes": ["The remaining notes are on the crystal's structure and ground state.", "The electrons with a U may settle in several states, and this is the lowest that a search found in this cell."]}, "run_times": {"this_property": ["Our DFT code, r²SCAN+U single point with density of states, 2 runs (24 atoms, 75 k-points, 484-point k-mesh for the density of states, spin-polarised): 50 to 55 s each on 16 vCPUs (AMD EPYC).", "Of these, the runs added for the analysis of the shells (methods run: r²SCAN+U) used 15 vCPU-minutes.", "Of these, the runs added for the analysis of the band edges (methods run: r²SCAN+U) used 13 vCPU-minutes.", "A calculation may also rest on runs that weren't added for it."]}}